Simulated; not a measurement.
{"formula": "VGe2", "space_group": "P6_222", "property": "dilute substitutional solute", "of": {"solute": "As"}, "method": {"name": "r²SCAN supercell, relaxed in a fixed cell and corrected for its strain", "program": "dft", "known_error": "In pure non-magnetic metals, plain r²SCAN missed 22 measured heats of solution by 0.13 eV on average and up to 0.5, 32 changes of volume by 0.6 Å³ and up to 3.8, with transition metals' the worst, and 18 bindings with a vacancy by 0.07 eV and up to 0.2, and all three heats at saturation were 0.3 to 0.7 eV too high; no compound was checked; no magnet was checked in this functional."}, "notes": ["One atom of As took the place of one of Ge or V in a ferromagnetic supercell of 72 atoms that repeats every 9.6 Å, and the atoms were relaxed in the fixed cell. Each of two unlike sites was calculated."], "caution": "Some of these results are doubtful; see the notes after them.", "structure": {"cell": {"a": 4.775, "c": 6.582}, "sites": [["V", "3c", 0.5, 0, 0], ["Ge", "6i", 0.1662, 0.3324, 0]], "relaxed_in": "r²SCAN", "starting_structure": "a calculated one from the Materials Project"}, "values": {"replaces": "Ge", "heat_of_solution_from_its_element_eV": 0.0, "chemical_potential_of_the_replaced_atom_for_that_heat_from_its_element_eV": 0.0, "heat_of_solution_at_saturation_eV": 0.64, "change_of_volume_Å3_per_solute_atom": 1.1}, "ground_state": {"method": "r²SCAN", "program": "dft", "energy_above_hull_meV_per_atom": 95, "magnetic_order": "ferromagnetic"}, "notes_on_the_results": {"notes": ["Its heat of solution on Ge is 0.00 eV, counted from black As (space group Cmce, not its usual form). By these energies the host lies above a mixture of other phases, and so can't grow in equilibrium. The conditions that those would set stand in for its growth, with a chemical potential, counted from the element at 0 K, of 0.00 eV for Ge. The heat would be 3.26 eV on V. At saturation the heat on Ge is 0.64 eV, with chemical potentials, counted from the elements at 0 K, of −0.64 eV for As and 0.00 eV for Ge, in equilibrium with elemental Ge, solid V₅Ge₃ from the Materials Project and solid VAs from the Materials Project. The higher the heat at saturation, the less dissolves. The host lies 95 meV per atom above its competing phases of other formulas, and is taken as level with them for the chemical potentials, which is a convention: setting them by the host and some of those phases could move a heat by many times that much.", "With the As on Ge, relaxing moves the nearest atoms: 5 Ge by 0.04 Å outwards; 5 V by 0.03 Å inwards. The As stays on the site, and as nearest neighbours has 5 V at 2.56 to 2.75 Å and 5 Ge at 2.62 to 2.81 Å. By the cell's stress and the host's bulk modulus, each atom of As would swell the crystal by 1.1 Å³, or 8% of a mean atom's volume. The As has next to no moment. It changes the crystal's net moment by +0.99 μB.", "With the As on V, a check fails. It changes the moments of atoms over 5.4 Å away by up to 0.5 μB, so the supercell has left the crystal's magnetic state. That bears only on a much dearer site's figure.", "No site between the atoms was calculated. Each cell was relaxed again after the As had been pushed 0.3 Å off its place, so that no symmetry could hold it. That lowered the cell's energy by 0.28 eV for the lone As on V, and the results above are for that form. A lower form may still have been missed. Zero-point motion and the entropy of vibrations are left out.", "The remaining notes are on the crystal's structure and ground state.", "Learned potentials relaxed some other structures of this formula and put them higher, and DFT didn't calculate them, so one may still be lower.", "DFT often gives a metal weak moments that the real one lacks, so this one's may not be real."]}, "run_times": {"this_property": ["Choice of a supercell: 3 s on 16 vCPUs (AMD EPYC).", "r²SCAN single point (9 atoms, 1,440 k-points, spin-polarised): 17 s on 16 vCPUs (AMD EPYC).", "r²SCAN single point, 2 runs (9 atoms, 1,440 k-points, spin-polarised): 36 to 78 s each on 4 vCPUs (Intel Xeon).", "r²SCAN single point, 2 runs (72 atoms, 180 k-points, spin-polarised): 9.5 to 13 min each on 16 vCPUs (AMD EPYC).", "r²SCAN single point (72 atoms, 180 k-points, spin-polarised): 14 min on 32 vCPUs (Intel Xeon).", "r²SCAN relaxation in a fixed cell, 7 runs (72 atoms, 18 k-points, spin-polarised): from 2.1 min (3 steps) to 5.8 min (7 steps) on 16 vCPUs (AMD EPYC), summing to 27 min.", "Together these used 21 vCPU-hours.", "Its runs, timed or not, include those on the perfect crystal, but not any shared ones behind its elements' energies and its competing phases."]}}